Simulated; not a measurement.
{"formula": "Ge7Si9", "space_group": "Pm", "property": "effective masses", "method": {"name": "r²SCAN without spin–orbit coupling or phonons, as the bare bands' conductivity masses, averaged over each edge's carriers at 300 K", "program": "The DFT code and BoltzTraP2 26.3.1", "known_error": "In our tests against HSE06 with spin–orbit coupling, r²SCAN's mean masses were 8% off for the electrons of 12 semiconductors and 13% off for the holes of nine, which were mostly too light."}, "notes": ["A carrier's mass is the harmonic mean over directions.", "The distance to the next band is the least at one k-point, among the states within 0.1 eV of the edge.", "Coordinates of k are in the reciprocal axes of the conventional cell."], "values": {"electron_mass_mₑ": 0.31, "electron_masses_by_direction_mₑ": {"at 5° from a": 0.25, "along b": 0.31, "at 5° from the normal to the ab plane": 0.39}, "electron_density_of_states_mass_mₑ": 0.67, "effective_density_of_conduction_states_at_300_K_per_cm3": 1.4e+19, "conduction_bottom_at": "near k = (0, 0.4, 0.5)", "distance_to_the_next_conduction_band_eV": 0.06, "hole_mass_mₑ": 0.27, "hole_masses_by_direction_mₑ": {"along b": 0.16, "along a": 0.29, "along c": 0.68}, "hole_density_of_states_mass_mₑ": 0.57, "effective_density_of_valence_states_at_300_K_per_cm3": 1.1e+19, "valence_top_at": "Γ", "distance_to_the_next_valence_band_eV": 0.0}, "structure": {"cell": {"a": 11.069, "b": 3.915, "c": 15.656, "beta": 90}, "sites": [["Ge", "1a", 0, 0, 0], ["Ge", "1a", 0.0033, 0, 0.4967], ["Ge", "1a", 0.0076, 0, 0.2487], ["Ge", "1a", 0.1261, 0, 0.6267], ["Ge", "1a", 0.1308, 0, 0.8733], ["Ge", "1a", 0.4998, 0, 0.4986], ["Ge", "1a", 0.6266, 0, 0.6267], ["Ge", "1a", 0.6306, 0, 0.3724], ["Ge", "1b", 0.253, 0.5, 0.1226], ["Ge", "1b", 0.2568, 0.5, 0.6262], ["Ge", "1b", 0.3813, 0.5, 0.2502], ["Ge", "1b", 0.3837, 0.5, 0.9964], ["Ge", "1b", 0.7574, 0.5, 0.625], ["Ge", "1b", 0.8768, 0.5, 0.2483], ["Si", "1a", 0.1286, 0, 0.1228], ["Si", "1a", 0.1329, 0, 0.3737], ["Si", "1a", 0.5038, 0, 0.7532], ["Si", "1a", 0.5066, 0, 0.2467], ["Si", "1a", 0.5094, 0, 0.9981], ["Si", "1a", 0.6292, 0, 0.123], ["Si", "1a", 0.6314, 0, 0.8745], ["Si", "1a", 1.0005, 0, 0.7511], ["Si", "1b", 0.2536, 0.5, 0.3751], ["Si", "1b", 0.2565, 0.5, 0.8725], ["Si", "1b", 0.3753, 0.5, 0.4983], ["Si", "1b", 0.3824, 0.5, 0.7516], ["Si", "1b", 0.751, 0.5, 0.1225], ["Si", "1b", 0.7534, 0.5, 0.874], ["Si", "1b", 0.7551, 0.5, 0.3749], ["Si", "1b", 0.8739, 0.5, 0.9989], ["Si", "1b", 0.8781, 0.5, 0.4972], ["Si", "1b", 0.8799, 0.5, 0.7521]], "relaxed_in": "r²SCAN", "starting_structure": "a calculated one from the Open Quantum Materials Database"}, "ground_state": {"method": "r²SCAN", "program": "dft", "energy_above_hull_meV_per_atom": 9, "magnetic_order": "none"}, "notes_on_the_results": {"notes": ["The remaining notes are on the crystal's structure and ground state.", "At its size, the gap in r²SCAN is typically 20 to 40% too narrow, by our tests, and can be under half the real one."]}, "run_times": {"this_property": ["r²SCAN single point with band energies, 7 runs (32 atoms, 36 k-points): from 15 s (bands at 2 k-points) to 3.5 min (bands at 320 k-points) on 16 vCPUs, summing to 15 min.", "BoltzTraP2, band interpolation and Boltzmann transport (32 atoms, 10 bands, 700 irreducible k-points): 15 s on 4 vCPUs (AMD EPYC).", "Together these used 4.1 vCPU-hours."]}}